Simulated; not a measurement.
{"formula": "Nb2CP", "space_group": "P6_3/mmc", "property": "surface energy and work function", "of": {"face": "(0 0 0 1)", "termination": "half a plane of P, with Nb at 1.74 Å beneath it as cut"}, "method": {"name": "r²SCAN on a slab", "program": "dft", "known_error": "In our r²SCAN tests, work functions were 0.2 eV too low on average and up to 0.7 (37 faces of 16 crystals), and five elements' mean surface energies within 21% of measurement; compounds' are untested."}, "notes": ["The surface stress is rough: in our test on one face of a metal, it went from 0.8 to 1.9 N/m with the mesh and the thickness.", "The cut leaves half of one plane on each side, and a face that ends in a whole plane can have very different values.", "The cut breaks 31.7 Nb–P (2.58 Å) and 10.6 Nb–Nb (3.47 Å) bonds per nm², for the two new faces together.", "The slab is bare and stoichiometric. A learned potential (PET-OMat) chose its cut and starting positions, from which r²SCAN relaxed it. A reconstruction may have been missed, and no other thickness was tried."], "structure": {"cell": {"a": 3.305, "c": 11.549}, "sites": [["Nb", "4f", "1/3", "2/3", 0.5996], ["C", "2a", 0, 0, 0], ["P", "2c", "1/3", "2/3", 0.25]], "relaxed_in": "r²SCAN", "starting_structure": "a calculated one from the Materials Project", "slab": {"atoms": 16, "thickness_A": 11.5, "surface_cell": {"a": 3.31, "b": 5.72, "gamma": 90.0}}}, "values": {"surface_energy_J_per_m2": 2.18, "work_function_eV": 5.52, "tensile_surface_stress_averaged_over_directions_N_per_m": 3.9, "outer_atoms_move_out_from_slab_middle_A": {"P": -0.04}}, "ground_state": {"method": "r²SCAN", "program": "dft", "energy_above_hull_meV_per_atom": 11, "magnetic_order": "none"}, "run_times": {"this_property": ["The learned potential PET-OMat, first guess at the structure, which DFT may not use (8 atoms): 9 s on 4 vCPUs (AMD EPYC).", "The learned potential PET-OMat, screening and relaxations of candidate slabs, 3 runs (at most 112 atoms): from 16 s (1 face) to 2.8 min (13 faces) on 16 vCPUs, summing to 4.3 min.", "r²SCAN relaxation in a fixed cell, 3 runs (cell with vacuum): from 16 s (16 atoms, 77 k-points, 5 steps) to 76 s (32 atoms, 33 k-points, 6 steps) on 16 vCPUs (AMD EPYC), summing to 2.0 min.", "r²SCAN single point, 4 runs: from 16 s (16 atoms, 1,020 k-points) to 92 s (32 atoms, 85 k-points, cell with vacuum) on 16 vCPUs (AMD EPYC), summing to 2.7 min.", "r²SCAN single point, 2 runs (8 atoms): 58 s (1,955 k-points) and 86 s (2,040 k-points) on 4 vCPUs (AMD EPYC).", "Together these used 2.6 vCPU-hours.", "These runs were for 3 cuts of its faces together."]}}